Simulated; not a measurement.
{"formula": "Sc2RuGa3", "space_group": "P6_3/mmc", "property": "relaxed structure and formation energy", "method": {"name": "r²SCAN", "program": "dft", "known_error": "On alloys and other crystals with few anions or none in our tests, it missed measured formation enthalpies by 0.05 eV per atom and volumes by 1.5% on average. Its competing phases and elements may have used any of our builds. Put on one zero, their energies agreed within 0.13 meV per atom in nine of ten, but about one magnetic run in fifty ended in another state."}, "notes": ["A learned potential took the relaxation's first steps, and DFT finished it. No distortion of lower symmetry was looked for, except any that an order of spins or orbitals brings, so the crystal may be unstable against one.", "The hull is built from a list of measured and predicted phases of these elements, in the same method. Most of those were relaxed by a learned potential and then loosely by DFT, which in a few left the potential's cell as it was.", "In our tests the cohesive energies of 22 transition metals missed by 0.4 eV per atom on average, and a compound carries its elements' errors in proportion.", "The states at the Fermi level are averaged over about 0.1 eV.", "The formation energy is relative to hcp Sc (ferromagnetic in r²SCAN, unlike the real metal; the moments lower that metal by about 40 meV per Sc atom), hcp Ru and α-Ga.", "Our list of phases has no other structure of this formula, so none was compared."], "caution": "Some of these results are doubtful; see the notes after them.", "structure": {"cell": {"a": 5.226, "c": 8.439}, "sites": [["Sc", "4f", "1/3", "2/3", 0.0529], ["Ru", "2a", 0, 0, 0], ["Ga", "6h", 0.8328, 0.6656, 0.25]], "relaxed_in": "r²SCAN", "before_relaxation": {"source": "a calculated one from the Alexandria database", "space_group": "P6_3/mmc", "cell": {"a": 5.259, "c": 8.497}, "sites": [["Sc", "4f", "1/3", "2/3", 0.054], ["Ru", "2a", 0, 0, 0], ["Ga", "6h", 0.8325, 0.665, 0.25]]}}, "values": {"formation_energy_eV_per_atom": -0.71, "energy_above_hull_meV_per_atom": 0, "cohesive_energy_eV_per_atom": 4.52, "band_gap_eV": 0.0, "states_at_fermi_level_per_eV_per_atom": 0.59, "unenhanced_sommerfeld_coefficient_mJ_per_K2_per_mol_of_atoms": 1.39, "density_g_per_cm3": 6.66, "volume_Å3_per_atom": 16.63, "magnetic_order": "ferromagnetic", "kind_of_order_is_decided_in_this_method": false, "net_moment_μB_per_formula_unit": 0.49, "dimensions_of_bonding": 3, "is_polar": false, "nearest_neighbours_Å": {"Ru–Ga": 2.6, "Sc–Ga": 2.97}, "neighbours": {"Sc": "9 Ga (3 at 2.97 and 6 at 3.10 Å), 3 Ru at 3.05 Å and 4 Sc (3 at 3.15 and 1 at 3.33 Å)", "Ru": "6 Ga at 2.60 Å and 6 Sc at 3.05 Å [icosahedron]", "Ga": "2 Ru at 2.60 Å, 4 Ga (2 at 2.60 and 2 at 2.62 Å) and 6 Sc (2 at 2.97 and 4 at 3.10 Å) [icosahedron]"}, "lowest_mixture_of_other_formulas": [{"formula": "Sc6Ru5Ga7", "space_group": "P6_3/mcm", "share_of_atoms": 0.517, "formation_energy_eV_per_atom": -0.683, "structure_is_by_analogy": true}, {"formula": "Sc3Ga5", "space_group": "Pnma", "share_of_atoms": 0.368, "formation_energy_eV_per_atom": -0.655, "structure_is_from": "the Materials Project"}, {"formula": "ScRuGa3", "space_group": "Pm-3m", "share_of_atoms": 0.115, "formation_energy_eV_per_atom": -0.614, "structure_is_by_analogy": true}], "energy_above_that_mixture_meV_per_atom": -45}, "notes_on_the_results": {"notes": ["The relaxed crystal is itself among the listed phases, one built by analogy with a form of Sc₂RuAl₃.", "The magnetic order is undecided, since the lowest states are too close to rank with confidence. DFT often gives a metal weak moments that the real one lacks, so this one's may not be real."]}, "run_times": {"relaxation_and_ground_state": ["The learned potential PET-MAD, first guess at the structure, which DFT may not use (12 atoms): 14 s on 4 vCPUs (AMD EPYC).", "r²SCAN single point, 10 runs (12 atoms): from 9 s (245 k-points, light settings) to 28 s (245 k-points, spin-polarised, light settings) on 4 vCPUs (AMD EPYC), summing to 3.3 min.", "r²SCAN single point, 4 runs (spin-polarised): from 17 s (12 atoms, 600 k-points) to 41 s (24 atoms, 120 k-points, light settings) on 16 vCPUs (AMD EPYC), summing to 1.7 min.", "r²SCAN relaxation, 3 runs (12 atoms, 5 steps): from 8 s (245 k-points) to 44 s (600 k-points, spin-polarised) on 16 vCPUs (AMD EPYC), summing to 71 s.", "r²SCAN single point with band energies (12 atoms, 600 k-points, bands at 125 k-points, spin-polarised): 36 s on 16 vCPUs (AMD EPYC).", "Together these used 70 vCPU-minutes."]}}